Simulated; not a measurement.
{"material": "amorphous Ta₉₃Si₇ oxide", "family": "amorphous high-κ oxides", "design": {"base": "Ta", "second": "Si", "second_percent": 7, "third": null, "third_percent": 0, "fourth": null, "fourth_percent": 0, "nitrogen": 0}, "nominal_atomic_percent": {"O": 71.14, "Si": 2.02, "Ta": 26.84}, "method": "One cell of this glass, which learned potentials quenched from the melt and DFT then relaxed. One cell's values scatter about the glass's. Springs kept the hot anions from pairing. So fast a quench leaves more disorder than a real glass has, and the composition may really crystallise or unmix. VASP then calculated the cells in r²SCAN+rVV10 at one k-point, without spin. A cell counts as relaxed if no force is over 0.15 eV/Å. A learned potential proposes how the ions follow a strain or a field, and directions in which it slides are pinned. That can leave one cell's modulus a fifth too high. The moduli are Voigt's averages, an upper bound. Neighbours are counted within 1.32 times the cation's usual distance to its three nearest anions, and their means are over the cations. The mean bond length averages each kind of bond's median. The formation energy is from the elements' crystals and molecules, whose runs had their own cutoff and k-meshes, with no correction. The electrons' responses are plain r²SCAN's. The spectrum is of independent electrons on a finer mesh, with the empty bands raised by HSE06's shift. Tauc's line is fitted where α is 30,000 to 200,000 per cm, and no gap is given where it ends well below the cells' lowest transitions. The index is at 633 nm, from ε∞ in a finite field, with that spectrum's dispersion.", "check_against_measurements": {"summary": "Against measurements on dense films and bulk glasses of oxides and oxynitrides, this method's mean error, and its root-mean-square error in a change, were: density 1% low and 5% (45 cases); Young's modulus 18% low and 21% (29 cases); index 1% high and 3% (34 cases); dielectric constant κ 3% low and 37% (76 cases); Tauc gap 13% low and 23% (31 cases, and 1 with no value). Over amorphous materials of all sorts, they were 1% high and 2% for 50 bond lengths, and 1% high and 13% for 53 coordination numbers. No formation energy or thermal conductivity was compared.", "properties": {"density": {"bar": "met", "least_change_taken_as_resolved": "12%"}, "Young's modulus": {"bar": "missed, with an error in a change of 21% (23% among films), against a bar of 11% and 64% for predicting no change", "least_change_taken_as_resolved": "26%"}, "refractive index": {"bar": "missed, with an error in a change of 4.1% among films, against a bar of 3.5% and 19% for predicting no change", "least_change_taken_as_resolved": "7%"}, "dielectric constant κ": {"bar": "missed, with an error in a change of 37% (45% among films), against a bar of 15% and 90% for predicting no change", "least_change_taken_as_resolved": "57%"}, "Tauc gap": {"bar": "missed, with an error in a change of 23%, against a bar of 9% and 39% for predicting no change", "least_change_taken_as_resolved": "26%"}, "mean bond length": {"bar": "missed, with an error in a change of 2.7% among films, against a bar of 2% and 22% for predicting no change", "least_change_taken_as_resolved": "4%"}, "mean coordination number": {"bar": "missed, with an error in a change of 13% (15% among films), against a bar of 10% and 69% for predicting no change", "least_change_taken_as_resolved": "17%"}}}, "atoms_in_the_cell": {"O": 69, "Si": 2, "Ta": 26}, "density_g_per_cm3": 6.992, "youngs_modulus_gpa": 78.719, "mean_coordination": 5.393, "mean_bond_length_angstrom": 1.916, "formation_energy_ev_per_atom": -2.994, "static_dielectric_constant": 18.089, "refractive_index": 2.041, "tauc_gap_ev": 4.58, "bulk_modulus_gpa": 58.97, "shear_modulus_gpa": 30.81, "electronic_dielectric_constant": 3.998, "hse06_gap_between_levels_at_gamma_ev": 4.612, "failures": [], "structure_from_the_learned_potential": {"cubic_cell_side_angstrom": 11.203, "positions_angstrom": {"O": [[2.259, 8.476, 1.228], [4.698, 1.57, 4.351], [4.159, 9.211, 4.967], [4.979, 6.673, 5.032], [1.036, 10.737, 4.163], [9.425, 0.673, 7.536], [8.386, 6.829, 7.644], [10.092, 9.747, 10.915], [8.02, 3.945, 2.862], [7.365, 2.11, 8.102], [4.394, 6.459, 0.389], [7.788, 10.054, 6.586], [10.534, 7.998, 1.514], [0.061, 5.675, 2.943], [2.787, 5.833, 6.424], [7.464, 4.566, 6.648], [7.015, 4.732, 9.465], [8.13, 10.693, 9.354], [1.539, 9.03, 6.177], [8.086, 2.23, 5.202], [10.338, 9.045, 8.276], [6.69, 7.33, 9.994], [5.915, 7.984, 2.494], [8.825, 9.42, 3.054], [9.069, 4.997, 4.815], [10.052, 3.356, 6.776], [5.718, 10.599, 8.828], [1.499, 7.328, 8.317], [9.354, 7.183, 10.595], [10.063, 1.19, 10.476], [8.085, 0.525, 1.633], [10.785, 0.912, 2.065], [2.435, 1.809, 9.124], [5.617, 2.718, 2.241], [2.424, 2.078, 2.819], [4.843, 8.92, 11.025], [4.948, 2.591, 8.965], [7.823, 8.754, 0.82], [0.648, 1.191, 6.379], [10.684, 2.837, 4.221], [2.85, 9.996, 10.24], [3.293, 1.577, 6.535], [3.597, 4.628, 2.239], [6.663, 10.117, 4.033], [3.025, 10.363, 2.832], [5.64, 4.35, 4.2], [1.817, 11.199, 0.881], [5.781, 0.556, 6.554], [3.16, 10.401, 7.722], [6.874, 5.728, 1.019], [4.287, 7.784, 8.388], [3.221, 3.881, 4.837], [7.426, 7.916, 5.057], [1.524, 5.927, 0.745], [4.97, 3.788, 0.015], [1.741, 7.781, 3.681], [7.864, 2.81, 0.285], [9.535, 0.069, 4.907], [5.413, 10.423, 1.654], [2.961, 5.151, 9.633], [2.471, 3.202, 0.224], [4.872, 5.164, 7.639], [10.186, 8.561, 5.553], [9.54, 4.933, 8.844], [10.178, 3.394, 1.483], [10.922, 6.262, 6.644], [5.418, 3.128, 6.306], [4.173, 0.74, 0.112], [0.604, 11.143, 8.708]], "Si": [[4.779, 1.614, 5.953], [9.422, 8.456, 0.389]], "Ta": [[3.083, 6.34, 8.212], [3.132, 5.0, 0.439], [3.533, 10.112, 0.893], [8.213, 6.283, 9.362], [7.24, 0.158, 7.783], [8.71, 9.523, 4.936], [5.983, 7.409, 0.514], [3.751, 2.257, 10.417], [10.071, 1.576, 5.929], [2.341, 9.345, 4.469], [0.993, 7.273, 1.949], [0.132, 8.089, 7.054], [7.192, 10.173, 2.177], [4.226, 9.551, 9.077], [5.773, 8.277, 4.347], [7.43, 3.856, 4.778], [4.003, 3.045, 3.316], [9.468, 5.108, 6.956], [6.283, 3.616, 8.152], [10.028, 10.766, 9.279], [9.45, 1.714, 0.906], [1.361, 0.554, 2.562], [2.007, 0.702, 7.681], [6.595, 3.836, 1.112], [4.433, 5.013, 5.76], [10.092, 4.241, 3.202]]}}, "structure_relaxed_by_dft": {"cubic_cell_side_angstrom": 11.168, "positions_angstrom": {"O": [[2.268, 8.446, 1.229], [4.677, 1.551, 4.321], [4.149, 9.211, 4.986], [4.925, 6.655, 4.979], [1.015, 10.719, 4.183], [9.41, 0.655, 7.516], [8.395, 6.803, 7.612], [10.085, 9.736, 10.905], [7.98, 3.916, 2.854], [7.366, 2.115, 8.101], [4.383, 6.45, 0.366], [7.78, 9.99, 6.592], [10.497, 7.995, 1.553], [0.054, 5.657, 2.946], [2.761, 5.822, 6.403], [7.457, 4.56, 6.635], [6.996, 4.73, 9.452], [8.111, 10.661, 9.364], [1.519, 9.023, 6.204], [8.057, 2.194, 5.19], [10.271, 8.997, 8.273], [6.693, 7.32, 9.945], [5.9, 7.976, 2.482], [8.769, 9.373, 3.037], [9.024, 4.952, 4.805], [10.025, 3.325, 6.752], [5.719, 10.582, 8.803], [1.475, 7.3, 8.333], [9.35, 7.168, 10.584], [10.055, 1.219, 10.418], [8.044, 0.547, 1.629], [10.721, 0.888, 2.044], [2.393, 1.835, 9.096], [5.574, 2.689, 2.208], [2.386, 2.079, 2.805], [4.855, 8.909, 10.969], [4.915, 2.599, 8.901], [7.796, 8.743, 0.81], [0.668, 1.198, 6.342], [10.653, 2.794, 4.202], [2.819, 9.91, 10.187], [3.325, 1.617, 6.54], [3.565, 4.647, 2.257], [6.63, 10.104, 4.041], [2.976, 10.328, 2.828], [5.596, 4.346, 4.14], [1.811, 0.017, 0.861], [5.805, 0.55, 6.522], [3.194, 10.386, 7.679], [6.86, 5.728, 1.025], [4.275, 7.746, 8.344], [3.191, 3.842, 4.836], [7.386, 7.865, 5.062], [1.504, 5.917, 0.734], [4.948, 3.801, 0.006], [1.748, 7.76, 3.691], [7.826, 2.807, 0.256], [9.498, 0.047, 4.893], [5.362, 10.392, 1.656], [2.946, 5.09, 9.599], [2.458, 3.181, 0.252], [4.855, 5.13, 7.602], [10.155, 8.502, 5.53], [9.533, 4.906, 8.828], [10.137, 3.395, 1.472], [10.929, 6.214, 6.613], [5.483, 3.126, 6.23], [4.165, 0.716, 0.058], [0.626, 11.074, 8.653]], "Si": [[4.798, 1.605, 5.921], [9.402, 8.45, 0.408]], "Ta": [[3.057, 6.307, 8.197], [3.125, 4.985, 0.442], [3.492, 10.079, 0.874], [8.221, 6.269, 9.343], [7.249, 0.162, 7.778], [8.673, 9.467, 4.93], [5.974, 7.41, 0.503], [3.734, 2.261, 10.373], [10.055, 1.565, 5.89], [2.326, 9.335, 4.484], [0.986, 7.245, 1.962], [0.126, 8.055, 7.056], [7.154, 10.161, 2.175], [4.235, 9.51, 9.042], [5.741, 8.271, 4.342], [7.364, 3.814, 4.787], [3.976, 3.033, 3.29], [9.457, 5.088, 6.935], [6.272, 3.622, 8.126], [10.018, 10.741, 9.255], [9.415, 1.717, 0.886], [1.337, 0.548, 2.561], [2.024, 0.711, 7.65], [6.58, 3.833, 1.116], [4.4, 4.999, 5.722], [10.053, 4.22, 3.204]]}}, "run_times": ["melt and quench on the learned potential PET-MAD-S 1.6 (with VASP's single points, to correct its pressure), 6 runs (97 atoms): 3,258 to 5,723 s each on 4 vCPUs (AMD EPYC, Intel Xeon).", "r²SCAN+rVV10 relaxation in VASP, 6 runs (97 atoms): 533 to 844 s each on 16 vCPUs (AMD EPYC).", "r²SCAN response to a field in VASP, 4 runs (97 atoms): 1,074 to 2,638 s each on 16 vCPUs (AMD EPYC, Intel Xeon).", "r²SCAN+rVV10 force constants in VASP, 4 runs (97 atoms): 591 to 1,080 s each on 16 vCPUs (AMD EPYC).", "r²SCAN+rVV10 elastic constants in VASP, 6 runs (97 atoms): 896 to 3,107 s each on 16 vCPUs (AMD EPYC, Intel Xeon).", "HSE06 levels in VASP, 4 runs (97 atoms): 245 to 403 s each on 16 vCPUs (AMD EPYC).", "r²SCAN optical spectrum in VASP, 4 runs (97 atoms): 467 to 883 s each on 16 vCPUs (AMD EPYC, Intel Xeon)."]}